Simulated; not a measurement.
{"formula": "NiSi2", "space_group": "Fm-3m", "property": "vacancy", "of": {"defect": "Si vacancy", "charge": 0}, "method": {"name": "r²SCAN supercell, relaxed in a fixed cell", "program": "dft", "known_error": "In 25 pure metals the vacancy's energy was 0.3 eV from the measured one on average and up to 1.1 eV off; no alloy or metallic compound was checked, and of magnetic compounds only two oxides, whose O vacancies were 0.3 and 0.9 eV too high."}, "notes": ["It is in a supercell of 48 atoms that repeats every 9.3 Å.", "In the compound the chemical potential of Si is at most its element's, and wherever it is lower, the vacancy costs less by as much."], "structure": {"cell": {"a": 5.384}, "sites": [["Ni", "4a", 0, 0, 0], ["Si", "8c", 0.25, 0.25, 0.25]], "relaxed_in": "r²SCAN", "starting_structure": "a measured one from the Crystallography Open Database"}, "values": {"formation_energy_with_its_atom_put_in_its_element_eV": 0.28, "the_same_with_no_atom_moved_eV": 0.65, "element_as": "Si (space group Fd-3m)", "change_of_net_moment_muB": 0.0}, "ground_state": {"method": "r²SCAN", "program": "dft", "energy_above_hull_meV_per_atom": 0, "magnetic_order": "none"}, "notes_on_the_results": {"notes": ["Relaxing moves the nearest atoms: 4 Ni by 0.10 Å outwards on average; 6 Si by 0.09 Å inwards on average.", "A learned potential (PET-OMat) gave DFT its first guess, and found no other low minimum by pushing the atoms around this vacancy."]}, "run_times": {"this_property": ["The learned potential PET-OMat, relaxations of a supercell with a vacancy (47 atoms, 1 defect position): 22 s on 16 vCPUs (AMD EPYC).", "r²SCAN relaxation in a fixed cell, 2 runs (3×3×3 k-mesh, 4 steps): 29 s (48 atoms) and 30 s (47 atoms) on 16 vCPUs (AMD EPYC).", "r²SCAN single point, 3 runs (47 atoms): from 33 s to 38 s (both of those: 3×3×3 k-mesh, spin-polarised) on 16 vCPUs (AMD EPYC), summing to 1.7 min.", "r²SCAN single point, 3 runs: from 1 s (3 atoms, 432 k-points) to 22 s (47 atoms, 3×3×3 k-mesh) on 4 vCPUs (AMD EPYC), summing to 26 s.", "Together these used 51 vCPU-minutes.", "Its runs, timed or not, include those on the perfect crystal, but not any shared ones behind its element's energy."]}}